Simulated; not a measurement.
{"formula": "HgCd3Se4", "space_group": "Pmn2_1", "property": "point defect", "of": {"defect": "Co on Cd's site", "site": ["Cd", "2a", 0, 0.8335, 0.5008]}, "method": {"name": "r²SCAN+rVV10 supercell at one k-point, searched from several starting structures in PBEsol, corrected for its size, and set against HSE06's band edges", "program": "VASP 6.6.1, with our DFT code for the band edges and the permittivity, and pydefect 0.10.1 for the correction", "known_error": "Twenty-nine levels of Ti to Cu, nearly all in tetrahedral semiconductors, were 0.2 eV from measured ones on average, but both in gaps of over 3.5 eV were 0.8 too high; formation energies were 0.5 eV off for Schottky and Frenkel pairs, nearly all in halides, and a like calculation of neutral oxygen vacancies was 0.8 eV off."}, "notes": ["Charges from +3 to −3 were calculated, in a supercell of 48 atoms whose images lie 10.3 Å apart. There, at one mean-value k-point, away from Γ, VASP relaxed 38 defect structures with PBEsol, and then, with r²SCAN+rVV10, the best at each charge that the defect held. A relaxation stops, often at its first step in the second functional, once it is predicted to gain under 4 meV more in the first or 8 meV in the second, and that gain is counted. One that runs out of steps may have up to 50 meV left. The size correction (after Kumagai and Oba) uses a static permittivity of 11.6 to 12.4 by axis. Of two sites it is on the one that is lowest at a charge of +1, by 0.00 eV in PBEsol. Its other charges were started only there, and on another site its levels may differ.", "Where Co has a partly filled d or f shell, its levels are less sure, since r²SCAN misplaces such a shell.", "The remaining notes are on the crystal's structure and ground state.", "Without spin–orbit coupling, a narrow gap in r²SCAN+rVV10 of a compound of Sb, Te, Hg or Tl can be too wide as well as too narrow.", "With spin–orbit coupling a gap in r²SCAN+rVV10 is usually too narrow, so it needn't be nearer the real one than the gap without."], "caution": "Some of these results are doubtful; see the notes after them.", "structure": {"cell": {"a": 8.643, "b": 7.488, "c": 7.061}, "sites": [["Hg", "2a", 0, 0.1661, 0], ["Cd", "2a", 0, 0.8335, 0.5008], ["Cd", "4b", 0.25, 0.6665, 0.0006], ["Se", "2a", 0, 0.1665, 0.6222], ["Se", "2a", 0, 0.8311, 0.1261], ["Se", "4b", 0.2485, 0.6658, 0.626]], "relaxed_in": "r²SCAN+rVV10", "starting_structure": "a calculated one from the Alexandria database"}, "values": {"host_band_gap_eV": 1.14, "stable_charges": [0], "transition_levels": [], "formation_energy_with_fermi_level_at_valence_band_top_eV": {"+2": 0.93, "+1": 0.21, "0": 0.16, "-1": 1.97}, "formation_energy_with_fermi_level_in_mid_gap_eV": 0.16, "growth_for_these_energies": {"favours_the_defect": "most", "chemical_potentials_from_elements_at_0_K_eV": {"Co": -0.13, "Cd": -0.95}, "in_equilibrium_with": ["the phases into which the crystal would decompose, in its place", "elemental Hg", "solid CdSe from the Materials Project", "solid HgSe from the Materials Project", "solid Co₃Se₄ from the Materials Project"]}, "unpaired_electrons": {"0": 3}}, "ground_state": {"method": "r²SCAN+rVV10", "program": "our DFT code", "energy_above_hull_meV_per_atom": 11, "magnetic_order": "none"}, "notes_on_the_results": {"notes": ["Aligned by the mean electrostatic potential, HSE06's valence-band top lies 0.26 eV below r²SCAN+rVV10's, and its conduction-band bottom 0.26 eV above r²SCAN+rVV10's, whose gap is 0.62 eV with the supercell's settings. These values leave out spin–orbit coupling, which narrows the ground state's gap by 0.11 eV. Unless it is said below, a deep level stays put while those edges move, so its depth changes by that edge's shift.", "The defect is neutral at every Fermi level, with no level in the gap. No positive state was found to be stable in the gap (though the crossing (+1/0) lies only 0.05 eV inside the valence band).", "At a charge of 0, with three unpaired electrons and 89% of the atoms' spin on one Co, it has 4 Se at 2.42 Å, where Cd had 4 Se at 2.64 Å.", "These energies put the crystal 11 meV per atom above its competing phases of other formulas, which is within the functional's error, so it is taken as level with them, which narrows the chemical potentials' range or fixes them.", "With the Fermi level at the valence-band top, the formation energy is 1.19 eV at a charge of +3 and 7.79 eV at −3. By these runs those charges are never stable, and in a larger cell the defect may not keep them.", "At a charge of +2, where it isn't stable, the last carriers may be the band's own, which only so small a cell holds near the defect. Only the nearest neighbours are listed, so longer bonds may be left out.", "Another form of this crystal is 1 meV per atom lower, so this one may be unstable to a distortion that this supercell can't hold.", "The remaining notes are on the crystal's structure and ground state.", "The ground state's band edges weren't searched for again with spin–orbit coupling, so its gap with that may be too wide."]}, "run_times": {"this_property": ["Our DFT code, r²SCAN single point, 2 runs (16 atoms): 14 s (24 k-points) and 29 s (96 k-points) on 4 vCPUs (AMD EPYC).", "Our DFT code, r²SCAN single point with band energies (16 atoms, 54 k-points, bands at 90 k-points): 44 s on 16 vCPUs (AMD EPYC).", "Our DFT code, r²SCAN single point with band energies (16 atoms, 54 k-points, bands at 4 k-points): 20 s on 4 vCPUs (AMD EPYC).", "Our DFT code, HSE06 single point (16 atoms, 36 k-points): 2.6 min on 32 vCPUs (AMD EPYC).", "Our DFT code, r²SCAN single point with band energies (16 atoms, 54 k-points, bands at 4 k-points): 40 s on 4 vCPUs (AMD EPYC).", "Our DFT code, r²SCAN DFPT Γ-point phonons, permittivity and Born charges with their ground state (16 atoms, 96 k-points, further k-points of its own for the field's response): 5.3 min on 16 vCPUs (AMD EPYC).", "pydefect, finite-size charge corrections, 44 runs: 2 to 3 s each on 4 vCPUs (AMD EPYC), summing to 1.8 min.", "Its runs, timed or not, include those on the perfect crystal, and any on an element, but not those behind its hull of competing phases."]}}